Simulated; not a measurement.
{"formula": "Sr5(PO4)3Br", "space_group": "P6_3/m", "property": "Bader charges", "method": {"name": "r²SCAN, with Bader's analysis of the density", "program": "our DFT code", "known_error": "In our tests on over 100 crystals, our DFT code's and VASP's mean charges of an element differed by 0.01 e in the median, and by about 0.3 e at most, in perchlorates, where our DFT code's match a calculation with all the electrons."}, "notes": ["A Bader charge is not an oxidation state: in a salt it's usually smaller, and in an alloy it also counts how the atoms share the space.", "Our own script averages the atoms' charges, and gives any maximum of the density on a bond between two like atoms of a non-metal or metalloid to those atoms.", "The remaining notes are on the crystal's structure and ground state.", "The gap in r²SCAN is typically 20 to 30% too narrow, by our tests."], "structure": {"cell": {"a": 9.993, "c": 7.205}, "sites": [["Sr", "4f", "1/3", "2/3", 0.0019], ["Sr", "6h", 0.0066, 0.2633, 0.25], ["P", "6h", 0.4098, 0.3724, 0.25], ["O", "6h", 0.1394, 0.6564, 0.25], ["O", "6h", 0.5354, 0.1244, 0.25], ["O", "12i", 0.0909, 0.3595, 0.5762], ["Br", "2b", 0, 0, 0]], "relaxed_in": "r²SCAN", "starting_structure": "a measured one from the Crystallography Open Database"}, "values": {"mean_charges_e": {"Sr": 1.67, "P": 3.86, "O": -1.6, "Br": -0.79}, "mean_basin_volumes_Å3": {"Sr": 16.8, "P": 2.8, "O": 15.7, "Br": 30.9}}, "ground_state": {"method": "r²SCAN", "program": "our DFT code", "energy_above_hull_meV_per_atom": 0, "magnetic_order": "none"}, "run_times": {"this_property": ["Our DFT code, r²SCAN single point with Bader charges (42 atoms, 80 k-points): 27 s on 16 vCPUs (AMD EPYC)."]}}